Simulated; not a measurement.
{"formula": "BaAu11Zn", "space_group": "C2/m", "property": "electric field gradients and quadrupole couplings", "method": {"name": "r²SCAN", "program": "dft", "known_error": "These runs use's own PAW data, which differ from the ground state's."}, "notes": ["The gradients are for atoms at rest. Vzz is the tensor's principal value of largest size. A coupling is the size of eQVzz/h, for the isotope's tabulated quadrupole moment Q (Stone, IAEA, INDC(NDS)-0833, 2021). A site's number counts its element's sites in the structure's order.", "Spin–orbit coupling is left out, which can move the gradients at and beside Au. In our tests it moved some heavy elements' by next to nothing, and Bi's in Bi₂Se₃ by over half."], "caution": "Some of these results are doubtful; see the notes after them.", "structure": {"cell": {"a": 5.518, "b": 13.129, "c": 7.314, "beta": 107.44}, "sites": [["Ba", "2a", 0, 0, 0], ["Au", "2c", 0, 0, 0.5], ["Au", "4e", 0.25, 0.25, 0], ["Au", "8j", 0.0869, 0.3908, 0.2342], ["Au", "8j", 0.1402, 0.1792, 0.3496], ["Zn", "2d", 0, 0.5, 0.5]], "relaxed_in": "r²SCAN", "starting_structure": "a calculated one from the Alexandria database"}, "values": {"sites": {"Ba": {"Vzz_1e21_V_per_m2": -0.7, "asymmetry": 0.75, "isotope": "137Ba", "quadrupole_coupling_size_MHz": 4.01, "highest_NQR_line_MHz": 2.19}, "Au1": {"Vzz_1e21_V_per_m2": 18.3, "asymmetry": 0.4, "Vzz_axis": "at 54° to its shortest bond (to Zn)", "isotope": "197Au", "quadrupole_coupling_size_MHz": 242, "highest_NQR_line_MHz": 124}, "Au2": {"Vzz_1e21_V_per_m2": 23.7, "asymmetry": 0.73, "Vzz_axis": "at 69° to its shortest bond (to Au)", "isotope": "197Au", "quadrupole_coupling_size_MHz": 313, "highest_NQR_line_MHz": 170}, "Au3": {"Vzz_1e21_V_per_m2": -18.7, "asymmetry": 0.25, "Vzz_axis": "at 38° to its shortest bond (to Zn)", "isotope": "197Au", "quadrupole_coupling_size_MHz": 248, "highest_NQR_line_MHz": 125}, "Au4": {"Vzz_1e21_V_per_m2": -12.3, "asymmetry": 0.74, "Vzz_axis": "at 20° to its shortest bond (to Au)", "isotope": "197Au", "quadrupole_coupling_size_MHz": 162, "highest_NQR_line_MHz": 88.2}, "Zn": {"Vzz_1e21_V_per_m2": -7.04, "asymmetry": 0.39, "isotope": "67Zn", "quadrupole_coupling_size_MHz": 20.8, "highest_NQR_line_MHz": 6.06}}}, "ground_state": {"method": "r²SCAN", "program": "dft", "energy_above_hull_meV_per_atom": 14, "magnetic_order": "none"}, "notes_on_the_results": {"notes": ["By Löwdin's projections in the DFT code, Au1's d orbitals hold 9.74 electrons, and dxy + dx²−y² − (dxz + dyz)/2 − dz² is −0.01, with z along the axis of Vzz; Au2's d orbitals hold 9.74 electrons, and dxy + dx²−y² − (dxz + dyz)/2 − dz² is −0.01, with z along the axis of Vzz; Au3's d orbitals hold 9.76 electrons, and dxy + dx²−y² − (dxz + dyz)/2 − dz² is +0.03, with z along the axis of Vzz. These counts move charge from anions to cations, so they compare only between sites with like neighbours, and to about 0.03 electron. A positive imbalance makes Vzz more positive, but uneven p orbitals, which aren't counted, often outweigh it.", "The gradient at Au1, Au2, Au3 and Au4 is less sure than the known error says. Those of linear gold(I) were 11 to 38% too small, and those of square-planar gold(III) up to 1.9 mm/s off, most of all where the measured one is near zero.", "At Ba and Zn, a coarser mesh of k-points may change the gradient by up to a quarter, or by 0.04 × 10²¹ V/m² where it is small."]}, "run_times": {"this_property": ["r²SCAN single point with electric field gradients (13 atoms, 756 k-points): 40 s on 16 vCPUs (Intel Xeon).", "r²SCAN single point with electric field gradients on a coarser k-mesh as a check (13 atoms, 420 k-points): 99 s on 4 vCPUs (Intel Xeon).", "r²SCAN single point (13 atoms, 420 k-points): 32 s on 16 vCPUs (AMD EPYC).", "Together these used 26 vCPU-minutes."]}}